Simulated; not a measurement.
{"series": "The residual resistivity of amorphous Mo–Ru", "what_changes": "the share of Ru", "about": "These values are gathered from the members' own records, and the series may have further members that aren't given here. A pair of members is compared in the methods that have both. The methods disagree on it if two put it in opposite orders, each by more than any stated margin, and it's otherwise too close to tell if one is within that margin. Signs are counted likewise. A percentage is null where the mean size is within the margin. Agreement between methods doesn't show that they're right.", "quantities": [{"quantity": "the residual resistivity, in µΩ·cm", "methods_and_checks": ["The Kubo–Greenwood formula on plane-wave DFT in VASP, with our own extrapolation from an added scattering rate η to none, in three glasses of about 140 atoms that a learned potential quenched, with their atoms at rest after relaxations by a learned potential and then PBEsol. The cells' scatter leaves a value unsure by several per cent or more, in all the methods alike, so close members' order is unsure. We haven't tested the size of the glass's cell, or the speed of its quench. This method missed its lab check on glasses. r²SCAN (or PBEsol, for one with moments) was off by a factor of 1.5 on average, where our limit for passing is 1.35, against the measured resistivities of 14 amorphous alloys of transition metals with Si, Al or N. It was too low for 12 of them, and sevenfold too low for the richest in Si. It also put two of Ti with Si in the wrong order, among three pairs that differ only in composition. All were of two elements, only one had N, and none had Cu, Ru, Rh, Ir, B, C, O or two transition metals."], "members": [{"member": "35.0 at.% Ru", "note": "A glass began to crystallise in its first quench, and was cooled again faster. A relaxation stopped early, with forces of up to 0.09 eV/Å and pressures of up to 0.4 GPa.", "r²SCAN": 104.0, "PBEsol": 99.9, "LDA": 98.8}, {"member": "50.0 at.% Ru", "r²SCAN": 106.0, "PBEsol": 101.0, "LDA": 100.0}, {"member": "65.0 at.% Ru", "r²SCAN": 101.0, "PBEsol": 97.8, "LDA": 96.7}], "agreement": {"margin": 10.0, "all methods": {"on_each_member's_sign": {"agree": 3, "disagree": 0}, "on_each_pair's_order": {"agree": 0, "disagree": 0, "too_close_to_tell": 3}}, "PBEsol against r²SCAN": {"on_each_member's_sign": {"agree": 3, "disagree": 0}, "on_each_pair's_order": {"agree": 0, "disagree": 0, "too_close_to_tell": 3}, "mean_difference": -4.1, "mean_absolute_difference_as_percent_of_the_mean_size": 4.0, "mean_absolute_difference_in_changes_between_members_as_percent_of_their_mean_size": null}, "LDA against r²SCAN": {"on_each_member's_sign": {"agree": 3, "disagree": 0}, "on_each_pair's_order": {"agree": 0, "disagree": 0, "too_close_to_tell": 3}, "mean_difference": -5.17, "mean_absolute_difference_as_percent_of_the_mean_size": 5.0, "mean_absolute_difference_in_changes_between_members_as_percent_of_their_mean_size": null}}}]}